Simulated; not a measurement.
{"formula": "Bi2Ge3O9", "space_group": "P6_3/m", "property": "the elastic constants, and the bulk, shear and Young's moduli", "method": {"name": "small strains, starting from the crystal as relaxed in PBE+D3", "program": "our DFT code", "run_in": "PBE+D3", "as_run": ["Our DFT code strained the relaxed crystal, in PBE+D3."], "in_general": "The cell is strained slightly along each independent direction, its atoms are relaxed, and the elastic constants are read from the stresses, in the ground state's own method and magnetic order. The moduli are Hill's means for a dense polycrystal at 0 K. They say how a perfect crystal gives at first, and nothing of when it yields or breaks. Our DFT code, VASP or ABINIT gives the forces and stresses, and our own scripts fit the constants to them. Outside our DFT code they also relax the atoms, and they correct VASP's stress for its cutoff."}, "notes": ["Our DFT code strained the relaxed crystal, in PBE+D3."], "values": {"bulk_modulus_in_GPa": 48, "shear_modulus_in_GPa": 31, "Young's_modulus_in_GPa": 77}, "structure": {"cell": {"a": 7.009, "c": 10.005}, "sites": [["Bi", "4f", "1/3", "2/3", 0.0275], ["Ge", "6h", 0.2923, 0.0736, 0.25], ["O", "6h", 0.0662, 0.795, 0.25], ["O", "12i", 0.0737, 0.6466, 0.6025]], "relaxed_in": "PBE+D3", "starting_structure": "a measured one from the Crystallography Open Database"}, "notes_on_the_results": {"notes": ["Elastic constants in GPa (atoms relaxed under strains of about 1%, x along a and y in the plane of a and b): C₁₁ = 101, C₁₂ = 19.4, C₁₃ = 30.0, C₃₃ = 73.9, C₄₄ = 27.0.", "A polycrystal, by Hill's mean: bulk modulus 48.2 GPa, shear modulus 31.3 GPa, Young's modulus 77.3 GPa, Poisson's ratio 0.23."]}, "run_times": {"this_calculation": ["Our DFT code, PBE+D3 relaxation in a fixed cell for the elastic constants, 5 runs (28 atoms, 48 k-points): from 9 s (6 steps) to 37 s (5 steps) on 16 vCPUs, summing to 1.7 min."]}}